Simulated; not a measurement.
{"formula": "La9In2Sn", "space_group": "P4/mmm", "property": "orbital make-up of the electronic states", "method": {"name": "r²SCAN, with Löwdin's projections of the states", "program": "our DFT code", "known_error": "In our tests on 61 crystals, our DFT code and VASP agreed within 0.05 eV on a centre and 1 point on a share nine times in ten, but another choice of orbitals often changes a share by 10 to 60% of itself, and typically moves a centre by 0.1 eV, or by 0.3 for an early metal's d and 0.7 for a metal's p."}, "notes": ["Our DFT code projects the states on free atoms' orbitals, made orthogonal by Löwdin's method, and our own script averages over energy, so counts and shares are approximate.", "A shell's centre is the mean energy of the middle 80% of its filled states, over all its element's atoms, and its marks are the means around their 10% and 90% points. Its count includes its share of the bonds, so a formally empty shell has one too.", "Energies are from the Fermi level, and states are counted down to −12 eV, or −17 for La 5d, In 5s, In 5p, Sn 5s and Sn 5p. A shell may have gaps between its marks, so its centre is a mean and needn't be a level. Weight in a distant band can pull a mark far out, and the centre too.", "Densities of states are of both spins, and are converged to about 5%, except beside narrow peaks and in dips. Those at the Fermi level are averaged over about 0.1 eV, so beside a steep edge they take in its tail.", "The rest of the states lies in shells that aren't named, such as most elements' outer s, or in no orbital, as between the atoms. Most metals' empty p shells aren't projected on, so their neighbours' counts and shares take in part of that weight.", "The d shell of La is wide enough to take in part of the neighbours' states, so its weight in the filled states and at the Fermi level can be too high.", "The f shell of La is empty in the free atom, so its count is mixed in from other states, and its weight in the filled states and at the Fermi level depends much on the projection.", "These states are calculated without spin–orbit coupling, which would split In 5p and Sn 5p."], "caution": "The crystal's structure or ground state is in some doubt; see the notes after the results.", "structure": {"cell": {"a": 5.071, "c": 15.211}, "sites": [["La", "1a", 0, 0, 0], ["La", "2e", 0, 0.5, 0.5], ["La", "2g", 0, 0, 0.3339], ["La", "4i", 0, 0.5, 0.1647], ["In", "2h", 0.5, 0.5, 0.3329], ["Sn", "1c", 0.5, 0.5, 0]], "relaxed_in": "r²SCAN", "starting_structure": "a calculated one from the Alexandria database"}, "values": {"filled_shells": {"La 5d": {"electrons_per_atom": 2.3, "centre_eV": -1.1, "lower_mark_eV": -3.3, "upper_mark_eV": -0.2}, "La 4f": {"electrons_per_atom": 0.1, "centre_eV": -0.79, "lower_mark_eV": -2.2, "upper_mark_eV": -0.1}, "In 5s": {"electrons_per_atom": 1.2, "centre_eV": -5.15, "lower_mark_eV": -5.5, "upper_mark_eV": -4.5}, "In 5p": {"electrons_per_atom": 2.2, "centre_eV": -1.15, "lower_mark_eV": -2.1, "upper_mark_eV": -0.4}, "Sn 5s": {"electrons_per_atom": 1.3, "centre_eV": -7.09, "lower_mark_eV": -7.3, "upper_mark_eV": -6.6}, "Sn 5p": {"electrons_per_atom": 2.8, "centre_eV": -1.87, "lower_mark_eV": -2.5, "upper_mark_eV": -0.9}}, "states_at_the_fermi_level_per_eV_per_atom": 1.12, "mean_states_per_eV_per_atom_in_ranges_from_the_fermi_level": {"−1.5 to 0 eV": 1.17, "−0.3 to 0 eV": 1.17, "0 to 0.3 eV": 1.18, "0 to 1.5 eV": 1.38}, "shares_at_the_fermi_level_percent": {"La 5d": 78, "La 4f": 8, "In 5p": 6, "Sn 5p": 1, "the rest": 6}, "states_at_the_fermi_level_per_eV_per_atom_of_its_element": {"La 5d": 1.16, "La 4f": 0.12, "In 5s": 0.008, "In 5p": 0.43, "Sn 5s": 0.008, "Sn 5p": 0.17}}, "ground_state": {"method": "r²SCAN", "program": "our DFT code", "energy_above_hull_meV_per_atom": 2, "magnetic_order": "ferromagnetic", "kind_of_order_is_decided_in_this_method": false}, "notes_on_the_results": {"notes": ["Within 1.5 eV of the Fermi level the density of states, per eV and atom and averaged over about 0.1 eV, is highest (1.97) at +1.05 eV. Within 1.5 eV of the Fermi level it is lowest (0.86) at −0.45 eV.", "The remaining notes are on the crystal's structure and ground state.", "The magnetic order is undecided, since the lowest states are too close to rank with confidence. DFT often gives a metal weak moments that the real one lacks, so this one's may not be real."]}, "run_times": {"this_property": ["Our DFT code, r²SCAN single point with density of states (12 atoms, 147 k-points, 845-point k-mesh for the density of states, spin-polarised): 89 s on 16 vCPUs (AMD EPYC)."]}}